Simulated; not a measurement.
{"formula": "In4Sn3O12", "space_group": "P1", "property": "point defect", "of": {"defect": "Pm on In's site", "site": ["In", "1a", 0, 0, 0]}, "method": {"name": "r²SCAN supercell at one k-point, searched from several starting structures in PBEsol, relaxed in VASP, given its energies by single points in our DFT code, corrected for its size, and set against HSE06's band edges, with the 4f electrons of Pm held in the core, as many as Pm³⁺ has", "program": "VASP 6.6.1 for the supercells' structures, with our DFT code for their energies, our DFT code for the band edges and the permittivity, and pydefect 0.10.1 for the correction", "known_error": "This sort of defect wasn't checked systematically, but donors' levels deeper than 0.1 eV were 0.4 eV from measured ones on average, and anion vacancies' 0.6 eV; any level at which the 4f shell of Pm gains or loses an electron is missing, and so is any charge that needs one; formation energies were 0.5 eV off for Schottky and Frenkel pairs, nearly all in halides, and a like calculation of neutral oxygen vacancies was 0.8 eV off. All those tests but the oxygen vacancies' had VASP's energies for the supercells, and not our DFT code's. The cells weren't relaxed again in our DFT code, which would usually change the energies only slightly."}, "notes": ["The 4f electrons of Pm are held in the core, so any band edge, level or trapping that they would bring is left out.", "O₂ is taken as no richer than at 1000 K and 1 bar, and all else is at 0 K.", "The remaining notes are on the crystal's structure and ground state.", "The gap of an oxide of Zn, Cd, In or tetravalent Sn in r²SCAN is often half the real one."], "caution": "Some of these results are doubtful; see the notes after them.", "values": {"host_band_gap_eV": 2.75, "stable_charges": [0], "further_charges_may_be_stable": true, "transition_levels": [], "formation_energy_with_fermi_level_at_valence_band_top_eV": {"0": 0.86}, "formation_energy_with_fermi_level_in_mid_gap_eV": 0.86, "growth_for_these_energies": {"favours_the_defect": "most", "chemical_potentials_from_elements_at_0_K_eV": {"Pm": -8.18, "In": -2.98}, "in_equilibrium_with": ["the phases into which the crystal would decompose, in its place", "solid In₂O₃ from the Materials Project", "solid Pm₂Sn₂O₇ (structure by analogy)"]}}, "structure": {"cell": {"a": 6.184, "b": 6.242, "c": 6.273, "alpha": 99.47, "beta": 99.46, "gamma": 99.46}, "sites": [["In", "1a", 0, 0, 0], ["In", "1a", 0.0924, 0.5525, 0.2547], ["In", "1a", 0.5343, 0.2897, 0.18], ["In", "1a", 0.7058, 0.8153, 0.4666], ["Sn", "1a", 0.2558, 0.0831, 0.5444], ["Sn", "1a", 0.3968, 0.6902, 0.8627], ["Sn", "1a", 0.7922, 0.3746, 0.7243], ["O", "1a", 0.0781, 0.5859, 0.9063], ["O", "1a", 0.2159, 0.2647, 0.294], ["O", "1a", 0.3022, 0.7595, 0.5544], ["O", "1a", 0.3403, 0.0032, 0.9568], ["O", "1a", 0.4521, 0.373, 0.7511], ["O", "1a", 0.478, 0.6252, 0.1739], ["O", "1a", 0.574, 0.105, 0.4609], ["O", "1a", 0.7147, 0.7684, 0.8058], ["O", "1a", 0.8106, 0.2736, 0.0248], ["O", "1a", 0.8144, 0.4975, 0.4479], ["O", "1a", 0.9856, 0.1179, 0.6822], ["O", "1a", 0.9841, 0.8667, 0.2874]], "relaxed_in": "r²SCAN", "starting_structure": "a calculated one from the Materials Project"}, "ground_state": {"method": "r²SCAN", "program": "our DFT code", "energy_above_hull_meV_per_atom": 40, "magnetic_order": "none"}, "notes_on_the_results": {"notes": ["Charges from +2 to −2 were calculated, in a supercell of 76 atoms whose images lie 9.5 Å apart. There, at one mean-value k-point, away from Γ, VASP relaxed 17 defect structures with PBEsol, and then, with r²SCAN, the best at each charge that the defect held. A relaxation stops, often at its first step in the second functional, once it is predicted to gain under 4 meV more in the first or 8 meV in the second, and that gain is counted. One that runs out of steps may have up to 50 meV left. The size correction (after Kumagai and Oba) uses a static permittivity of 15.9 to 19.7 by axis. Of three sites it is on the one that is lowest at a charge of 0, by 0.03 and 0.12 eV in PBEsol. Its other charges were started only there, and on another site its levels may differ. Of the four sites that In has, only three were calculated.", "Aligned by the mean electrostatic potential, HSE06's valence-band top lies 0.78 eV below r²SCAN's, and its conduction-band bottom 0.17 eV above r²SCAN's, whose gap is 1.80 eV with the supercell's settings. These values leave out spin–orbit coupling, which hardly changes the ground state's gap. Unless it is said below, a deep level stays put while those edges move, so its depth changes by that edge's shift.", "The formation energies and levels are from single points in our DFT code with r²SCAN, at the same k-point, on the structures that VASP relaxed: the perfect cell's and the defect's at charges of +2 and 0, and also as the trapped hole distorts it. The elements' energies are our DFT code's too, as the chemical potentials are. The structures, the spins, the orbitals that decide which states count and the relaxation that follows a capture are VASP's. So are r²SCAN's own gap and band edges above, and the energy by which the perfect crystal traps a carrier, which therefore compares only roughly with the energies here. Our DFT code holds the 4f electrons of Pm in the core too, with an f projector that was set by agreement with VASP.", "The charges' crossing (+2/0) lies 0.57 eV above the valence-band top.", "At a charge of 0, it has 7 O at 2.26 to 2.55 Å, where In had 7 O at 2.12 to 2.70 Å. At a charge of +2, it has 7 O at 2.23 to 2.49 Å, where In had 6 O at 2.12 to 2.32 Å, and lies 0.3 Å off the site, and one O atom has moved 1.1 Å off its site. At a charge of +1 the defect has the localised hole. It is shared by two O, which close from 2.57 to 2.34 Å and hold 50% and 25% of its orbital.", "These energies put the crystal 40 meV per atom above its competing phases of other formulas, so it is taken as level with them, which narrows the chemical potentials' range or fixes them.", "The following capture's numbers are only for information, and aren't settled, since the energy of one of its two charges isn't. At a charge of +1 the defect can capture an electron from the conduction-band bottom, which frees 2.06 eV. The atoms then move, by 2.8 amu^½ Å in mass-weighted distance, and give 1.03 eV to phonons, so the emission peaks at 1.03 eV. Of that relaxation, 0.30 eV is the correction for the cell's size, mostly for the ions' polarisation beyond it. The motion and its forces are only those within the cell. By the forces that set off that motion, the phonons' mean energy is 56 meV, and so the Huang–Rhys factor is 18. That makes the band 0.56 eV wide at half its height in the cold, and 0.63 eV at 300 K. The two states' parabolas cross 0.26 eV up, which is the classical barrier to capture without light. Any error in HSE06's gap passes into these energies.", "A hole traps itself beside it by 0.69 eV, and in the perfect crystal by 0.64 eV, both by VASP, so the defect hardly binds it, and the energy and levels at a charge of +1 aren't counted. Whether a charge more positive than 0 is stable isn't known, since that turns on an energy that this method can't give.", "These numbers aren't settled, and are only for information. With the Fermi level at the valence-band top, the formation energy came out at −0.28 eV at a charge of +2 and 0.18 eV at +1. A localised carrier's energy is from an orbital of the distorted cell without it, and moves with its band edge from r²SCAN to HSE06. Counted from the valence-band top, the runs put the level (+2/+1) at 0.46 eV and the level (+1/0) at 0.69 eV.", "An electron that might trap itself beside it wasn't sought. This Pm has no valence electron left to give once the defect's charge is 0, so at +2 the further holes are on the host's atoms, some of which may have formed a new bond. Only the nearest neighbours are listed, so longer bonds may be left out. HSE06 often makes so wide a gap too narrow, by a few tenths of an eV or, in the widest, by over 2 eV, so levels may lie further from one edge or both than is given, and one just inside the true gap may be missed. The edges' error also passes into the formation energies of charged states, and of those with a shallow or localised carrier.", "Another form of this crystal is 1 meV per atom lower, so this one may be unstable to a distortion that this supercell can't hold."]}, "run_times": {"this_property": ["Our DFT code, r²SCAN single point, 2 runs: 17 s (19 atoms, 48 k-points) and 17 s (76 atoms, 1 k-point) on 4 vCPUs.", "Our DFT code, r²SCAN single point, 3 runs (76 atoms, 1 k-point): from 11 s to 13 s (charged cell) on 16 vCPUs (Intel Xeon), summing to 35 s.", "Our DFT code, HSE06 single point with band energies (19 atoms, 48 k-points, bands at 1 k-point): 2.6 min on 16 vCPUs (AMD EPYC).", "Our DFT code, r²SCAN single point with band energies (19 atoms, 100 k-points, bands at 4 k-points): 13 s on 16 vCPUs (AMD EPYC).", "Our DFT code, r²SCAN single point with band energies (19 atoms, 100 k-points, bands at 14 k-points): 98 s on 4 vCPUs (Intel Xeon).", "Our DFT code, r²SCAN DFPT Γ-point phonons, permittivity and Born charges with their ground state (19 atoms, 75 k-points, further k-points of its own for the field's response): 5.1 min on 16 vCPUs (AMD EPYC).", "pydefect, finite-size charge corrections, 22 runs: 2 to 5 s each on 4 vCPUs (AMD EPYC), summing to 58 s.", "Its runs, timed or not, include those on the perfect crystal, and any on an element, but not those behind its hull of competing phases."]}}